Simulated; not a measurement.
{"formula": "Fe3Zn5", "space_group": "Cmmm", "property": "plasma frequency and Fermi velocity", "method": {"name": "r²SCAN", "program": "The DFT code and BoltzTraP2 26.3.1", "known_error": "In our tests on 28 metals, its plasma frequencies missed the measured ones by 13% in the median and were mostly too high, most of all in the magnets Fe and FeSn, at 1.7 and 2.6 times the measured."}, "notes": ["BoltzTraP2 interpolated the bands from 819 irreducible k-points. The sums over the Fermi surface are at 300 K, without spin–orbit coupling. The plasma frequency is Drude's, unscreened. All electrons are taken to have one mean free path λ, which isn't calculated. Correlations that make electrons heavier are left out.", "These are the figures of the magnetic order that is given, and can change much with that order.", "The remaining notes are on the crystal's structure and ground state.", "r²SCAN puts the magnetic metals Cr, Fe and Co too low in energy beside many of their compounds, so one that has been made can seem unstable, most of all where that element is among its competing phases.", "r²SCAN can give a metal moments that are too large, or that the real one lacks, and can choose the wrong order."], "values": {"plasma_frequency_eV": 5.89, "rms_fermi_velocity_1e5_m_per_s": 7.2, "resistivity_times_mean_free_path_1e-16_ohm_m2": 12.1, "lowest_plasma_frequency_eV": 5.42, "highest_plasma_frequency_eV": 6.16, "resistivity_times_mean_free_path_along_best_axis_1e-16_ohm_m2": 10.1, "resistivity_times_mean_free_path_along_worst_axis_1e-16_ohm_m2": 14.5, "spin_polarisation_of_current_percent": 75}, "structure": {"cell": {"a": 7.299, "b": 7.7, "c": 3.646}, "sites": [["Fe", "2a", 0, 0, 0], ["Fe", "4h", 0.2423, 0, 0.5], ["Zn", "2b", 0.5, 0, 0], ["Zn", "4e", 0.25, 0.25, 0], ["Zn", "4j", 0, 0.2472, 0.5]], "relaxed_in": "r²SCAN", "starting_structure": "a calculated one from the Alexandria database"}, "ground_state": {"method": "r²SCAN", "program": "dft", "energy_above_hull_meV_per_atom": 18, "magnetic_order": "ferromagnetic"}, "notes_on_the_results": {"notes": ["The plasma frequency is 6.16 eV along b, 6.06 along c and 5.42 along a, with a root mean square of 5.89.", "The resistivity times λ is 10.1 × 10⁻¹⁶ Ω m² along c, 12.6 along b and 14.5 along a, with a harmonic mean of 12.1.", "The mean plasma frequency is 5.50 eV for the majority spin and 2.09 eV for the minority spin, which add in squares. In these sums the two spins have 0.15 and 0.18 states per eV and atom, with root-mean-square velocities of 10.1 and 3.44 × 10⁵ m/s. With one relaxation time, the current's spin polarisation is 75%, in favour of the majority spin."]}, "run_times": {"this_property": ["r²SCAN single point with band energies, 6 runs (8 atoms, 900 k-points, spin-polarised): from 16 s (bands at 128 k-points) to 22 s (bands at 410 k-points) on 16 vCPUs (AMD EPYC), summing to 2.0 min.", "BoltzTraP2, band interpolation and Boltzmann transport, 3 runs (8 atoms): from 27 s (9 bands, 128 irreducible k-points) to 35 s (10 bands, 819 irreducible k-points) on 4 vCPUs (AMD EPYC), summing to 91 s.", "Together these used 38 vCPU-minutes."]}}